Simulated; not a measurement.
{"step": "Al(CH3CH(CH2)CH3)3Cl* + Cu* → Al(CH3CH(CH2)CH3)2Cl* + Cu(CH3CH(CH2)CH3)*", "abbreviations": {"CH3CH(CH2)CH3": "isobutyl, C4H9"}, "face": "θ-CuAl₂(101)", "about": "Part of a network of reactions for the thermal atomic layer deposition of CuAl2 on itself. The slab was cut from the crystal at rev-vdW-DF2's lattice (a = 6.044, c = 4.870 Å), and is 6.3 Å thick, with its lowest 42% of atoms held and Al and Cu outermost. In rev-vdW-DF2 its surface energy is 20% above that of the lowest face that was tried, (001), at chemical potentials midway between those of the film's equilibria with its two neighbouring solids. In rev-vdW-DF2's tests of this slab with Cl, CO and an adatom, a finer k-mesh than the energies' moved an energy of adsorption by up to 0.03 eV (2.5%), a wider cell (where the site was the same) by 0.01 eV (1.1%), and more held layers by 0.11 eV (10.4%), where the percentages are of those energies' mean size. By rev-vdW-DF2's static energies this ending would take up more Al even at the film's Al-poor limit, so a lone fragment here binds to a face that would probably be partly covered. The film is taken to be this form of the crystal, though it may grow in another, or be amorphous.", "method": "Plane-wave PAW DFT in our DFT code. rev-vdW-DF2 made the structures and vibrations, from starts that learned potentials proposed, and r²SCAN+rVV10, optB88-vdW and RPBE are single points on those structures. optB88-vdW is close kin to rev-vdW-DF2, so their agreement shows little, and RPBE has no dispersion, so it binds large fragments too weakly. A star marks what is adsorbed. Each fragment is alone in its cell on a clean face, where a film that grows is crowded and rough. Energies are electronic, with no zero-point energy unless they say so. The slab is Al64Cu32, with its lowest 40 atoms held, in a cell of 1.88 nm² by 25 Å, with a dipole correction. Its k-mesh is 2×2 shifted for structures and 2×2 shifted for energies, which are extrapolated from a Gaussian smearing of 0.2 eV. Each energy had a search for lower electronic states. rev-vdW-DF2's also tested for a magnet, and the other methods have spin only where it found one. Wavenumbers are with the slab held still, so by the reduced mass the stretch of a bond to one of its atoms is too low, by up to about half where that atom is much the lighter. Reactants and products are each at their lowest found, and apart, from runs that aren't among those timed here. Atoms count as bonded within 1.22 times the sum of their covalent radii plus 0.1 Å, and hollows of different stacking aren't told apart.", "search": "The learned potential PET-MAD began 18 scans and 40 guesses with the bonds half made, and refined the lowest, which it also tried at 24 other places. Another learned potential climbed from 32 copies of the lowest tops. DFT tried 3 of the lowest paths, and a lower one may exist. Moves between sites and conformers are taken to be faster than the step. One calculator jumped between all these structures, which is the likely cause of any warning on its trajectory's energy.", "known_errors": ["Against 15 barriers of small molecules on Ru, Rh, Ir and NiAl, derived from measurements (three are those of functionals that match molecular beams, one of them RPBE), the mean absolute error was 0.41 eV (46% of the mean size) in rev-vdW-DF2, 0.50 (55%) in r²SCAN+rVV10, 0.35 (39%) in optB88-vdW and 0.16 (18%) in RPBE. On average rev-vdW-DF2 put the 7 from the gas 0.56 eV (77%) too low, the 5 splittings on the surface 0.29 eV (31%) too low and the 3 recombinations 0.28 eV (22%) too high. In rev-vdW-DF2, 29 differences between them of over 0.2 eV (0.87 on average) were 58% off, and 86% had the right sign. So rev-vdW-DF2 missed our pass mark (0.2 eV and 25%, with differences under 50% off and 85% right in sign). RPBE met it. Trends between faces are barely tested. No measured case had a halogen, a precursor or a large ligand, or was on Mo or a silicide.", "In all 26 whole reactions that were checked against tabulated enthalpies (of metal halides, carbonyls and RuO₄), all four methods put the way from the gaseous precursor to the film too far uphill, by a mean 1.6 to 1.9 eV a molecule (47% to 57% of the mean size). Their spread doesn't show this error, and how it's shared among the steps is unknown.", "A random 162 steps were searched again on PET-MAD alone, about three times as hard and from another seed. In rev-vdW-DF2 its top was over 0.1 eV lower (about 14% of a typical barrier) in 24, and that much higher in 11. Only 10 of the lower ones were converged saddles that lead to the products, and those were at most 0.5 eV lower.", "As a test of the program alone, VASP made r²SCAN+rVV10 single points on the same structures for 1099 steps of smaller fragments without spin. Its barriers differed from our DFT code's by a mean 0.004 eV (0.6% of their mean size), and by at most 0.03."], "outcome": "On the lowest proposed path DFT couldn't converge this step's saddle, so the barrier is only an estimate, which may be too high or too low. The top is no stationary point: DFT relaxed it with its reacting coordinates held where PET-MAD's path was highest, and with springs on any other bond within the adsorbate that was about to part. ", "reaction_energy_eV": {"rev-vdW-DF2": -0.59, "r²SCAN+rVV10": -0.84, "optB88-vdW": -0.46, "RPBE": -0.35, "range": "0.49 eV, 88% of their mean size (0.38 eV without RPBE)", "signs": "agree"}, "in_rev-vdW-DF2": {"apart": {"Al(CH3CH(CH2)CH3)3Cl*": "Cl to 1 Al", "Cu*": "Cu to 5 Al and 1 Cu", "Al(CH3CH(CH2)CH3)2Cl*": "Al to 1 Al and 1 Cu; Cl to 1 Al", "Cu(CH3CH(CH2)CH3)*": "Cu to 5 Al and 1 Cu; C to 1 Al"}, "at_the_top": {"bonds_to_the_slab_Å": {"C2–Al(s)": [2.1], "Cu42–Al(s)": [2.42, 2.51, 2.54, 2.6, 2.81], "Cu42–Cu(s)": [2.51]}, "own_bonds_Å": {"C2–C5": 1.55, "C5–C7": 1.53, "C5–C11": 1.53, "Al1–C15": 1.96, "C15–C18": 1.54, "C18–C20": 1.53, "C18–C24": 1.53, "Al1–C28": 1.97, "C28–C31": 1.54, "C31–C33": 1.53, "C31–C37": 1.53, "Al1–Cl41": 2.15}, "bader_charge_e": -1.51, "bader_charges_e": {"Al1": 2.22, "C2": -0.67, "C5": 0.07, "C7": 0.02, "C11": 0.03, "C15": -0.71, "C18": 0.08, "C20": 0.02, "C24": 0.01, "C28": -0.71, "C31": 0.09, "C33": 0.01, "C37": 0.01, "Cl41": -0.85, "Cu42": -0.76}, "work_function_eV": {"clean": 4.58, "with_it": 3.86}, "d_band_centre_of_the_bonded_atoms_when_clean_eV": -3.3, "largest_move_of_a_slab_atom_Å": 0.16, "wavenumbers_cm-1": "77i 23 29 33 36 41 46 49 55 56 62 74 86 92 95 96 123 125 131 154 165 178 205 220 233 236 245 253 265 280 310 334 345 365 379 390 391 432 486 495 561 569 617 653 664 788 793 804 890 899 900 926 926 936 939 942 950 970 987 1000 1017 1040 1054 1128 1142 1153 1158 1164 1168 1171 1182 1186 1266 1299 1305 1309 1320 1326 1343 1346 1350 1360 1361 1366 1372 1382 1386 1420 1426 1431 1433 1434 1440 1442 1443 1446 1449 1453 1456 2749 2842 2872 2878 2889 2895 2905 2915 2918 2921 2922 2922 2926 2931 2935 2967 2974 2976 2980 2981 2989 2997 2997 2997 2999 3002 3002"}}, "notes": ["Whatever has over nine atoms other than H is in a wider cell than the rest. Each energy is taken against its own cell's clean slab."], "run_times": ["a search for a fragment's poses with the learned potential PET-MAD (137 atoms): 1,355 s on 16 vCPUs (Intel Xeon).", "a search for a step's saddles with the learned potential PET-MAD (138 atoms): 4,522 s on 16 vCPUs (AMD EPYC).", "rev-vdW-DF2 search for a saddle and its ends in our DFT code, with the learned potential PET-MAD choosing the steps (138 atoms): 3,875 s on 16 vCPUs (AMD EPYC).", "rev-vdW-DF2 relaxation of a slab in our DFT code (96 atoms): 142 s on 16 vCPUs (Intel Xeon).", "rev-vdW-DF2 single point on a slab in our DFT code, with a search for lower electronic states, 3 runs (96 to 138 atoms): 40 to 311 s each on 16 vCPUs (Intel Xeon).", "r²SCAN+rVV10 single point on a slab in our DFT code, with a search for lower electronic states, 2 runs (96 to 138 atoms): 136 to 282 s each on 16 vCPUs (Intel Xeon).", "optB88-vdW single point on a slab in our DFT code, with a search for lower electronic states, 2 runs (96 to 138 atoms): 31 to 43 s each on 16 vCPUs (AMD EPYC).", "RPBE single point on a slab in our DFT code, with a search for lower electronic states, 2 runs (96 to 138 atoms): 27 to 31 s each on 16 vCPUs (AMD EPYC).", "searches for saddles and their ends with a learned potential, and not DFT (138 atoms): 36 s on one shared H100.", "rev-vdW-DF2 force constants of an adsorbate by finite differences in our DFT code, 7 runs (138 atoms): 732 to 1,632 s each on 16 vCPUs (AMD EPYC, Intel Xeon)."]}